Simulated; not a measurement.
{"formula": "Y3IrC4", "space_group": "C2/m", "property": "Bader charges", "method": {"name": "r²SCAN, with Bader's analysis of the density", "program": "our DFT code", "known_error": "In our tests on over 100 crystals, our DFT code's and VASP's mean charges of an element differed by 0.01 e in the median, and by about 0.3 e at most, in perchlorates, where our DFT code's match a calculation with all the electrons."}, "notes": ["A Bader charge is not an oxidation state: in a salt it's usually smaller, and in an alloy it also counts how the atoms share the space.", "Our own script averages the atoms' charges, and gives any maximum of the density on a bond between two like atoms of a non-metal or metalloid to those atoms.", "Electrons between the atoms, as in an electride, count as an atom's unless the density has a maximum there.", "The values leave out spin–orbit coupling."], "caution": "The crystal's structure or ground state is in some doubt; see the notes after the results.", "values": {"mean_charges_e": {"Y": 1.74, "Ir": -0.83, "C": -1.1}, "mean_basin_volumes_Å3": {"Y": 15.0, "Ir": 22.7, "C": 13.9}}, "structure": {"cell": {"a": 16.352, "b": 3.619, "c": 4.246, "beta": 100.47}, "sites": [["Y", "2a", 0, 0, 0], ["Y", "4i", 0.1772, 0, 0.7034], ["Ir", "2d", 0, 0.5, 0.5], ["C", "4i", 0.3251, 0, 0.7818], ["C", "4i", 0.3978, 0, 0.6777]], "relaxed_in": "r²SCAN", "starting_structure": "a calculated one from the Alexandria database"}, "ground_state": {"method": "r²SCAN", "program": "our DFT code", "energy_above_hull_meV_per_atom": 104, "magnetic_order": "none"}, "notes_on_the_results": {"notes": ["The remaining notes are on the crystal's structure and ground state.", "Another structure of this formula, one built by analogy with a form of Sc₃IrC₄, in space group Immm, lies 25 meV per atom below the crystal."]}, "run_times": {"this_property": ["Our DFT code, r²SCAN single point with Bader charges (8 atoms, 720 k-points): 14 s on 16 vCPUs (Intel Xeon)."]}}